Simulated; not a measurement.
{"formula": "Tl3AsSe4", "space_group": "Pnma", "property": "refractive index and optical absorption", "method": {"name": "r²SCAN+rVV10 by independent particles, moved to HSE06's gap, without excitons, local fields, phonons or spin–orbit coupling", "program": "dft", "known_error": "In our tests on 54 crystals with direct gaps over 1.2 eV, it missed the refractive index measured below the gap by 3% on average, while Abbe numbers were about a quarter too high, and absorption near the edge was often only half the measured."}, "notes": ["Local fields, which are strong in a molecule or a molecular ion, would lower the index most along its bonds, and can halve the birefringence. If p, d or f levels of Tl form a band edge, spin–orbit coupling mixes them, which can brighten a weak or forbidden transition, though not one that parity forbids, and can shrink the spread between polarisations.", "The onsets share the error of HSE06's gap. In our tests on 150 semiconductors to which it gave 1 to 4 eV, HSE06 missed the measured gap by 0.3 eV on average, and was up to about 1 eV too narrow in ionic ones.", "Coordinates of k are in the reciprocal axes of the conventional cell.", "The remaining notes are on the crystal's structure and ground state.", "Without spin–orbit coupling, a narrow gap in r²SCAN+rVV10 of a compound of Sb, Te, Hg or Tl can be too wide as well as too narrow."], "caution": "Some of these results are doubtful; see the notes after them.", "structure": {"cell": {"a": 9.147, "b": 11.038, "c": 9.403}, "sites": [["Tl", "4c", 0.1065, 0.25, 0.1146], ["Tl", "8d", 0.0645, 0.5491, 0.3081], ["As", "4c", 0.2154, 0.25, 0.5279], ["Se", "4c", 0.1879, 0.25, 0.7761], ["Se", "4c", 0.4812, 0.25, 0.0724], ["Se", "8d", 0.1534, 0.5773, 0.9654]], "relaxed_in": "r²SCAN+rVV10", "starting_structure": "a calculated one from the Materials Project"}, "values": {"refractive_index_at_long_wavelengths": 3.01, "electronic_permittivity": 9.08, "refractive_index_at_589_nm": 3.52, "refractive_index_at_589_nm_by_polarisation": {"along a": 3.57, "along b": 3.45, "along c": 3.55}, "birefringence_at_long_wavelengths": 0.163, "birefringence_at_589_nm": 0.117, "abbe_number": null, "onset_of_direct_absorption_at_1_per_μm_eV": 1.59, "onset_above_band_gap_eV": 0.26, "onset_of_direct_absorption_at_10_per_μm_eV": 2.16, "direct_absorption_at_589_nm_per_μm": 9.7, "efficiency_of_an_ideal_solar_cell_0.5_μm_thick_by_direct_absorption_percent": 25.8}, "ground_state": {"method": "r²SCAN+rVV10", "program": "dft", "energy_above_hull_meV_per_atom": 0, "magnetic_order": "none"}, "notes_on_the_results": {"notes": ["Every transition is moved up by 0.41 eV, which makes the least direct gap 1.39 eV, as in HSE06. The band gap in HSE06 is 1.33 eV, and without phonons nothing is absorbed between the two.", "The transition across r²SCAN+rVV10's least direct gap, at a point near k = (0, 0, 0.23), is weak: its Kane energy 2|p|²/m is 0.21 eV, as a mean over polarisations (0.00 along a, 0.62 along b and 0.00 along c). The first transition at that point whose mean Kane energy is 1 eV or more lies 0.73 eV higher.", "Some polarisation reaches 1 per μm at 1.40 eV, and at 1.83 eV all of them do, a spread of 0.42 eV. By axis, it is first reached at 1.78 eV along a, 1.40 eV along b and 1.83 eV along c. In between, the strongest absorption falls back to 2.0 per μm, at 1.74 eV.", "Up to 8 eV, the mean ε₂, smoothed by 0.1 eV, has a peak of 12 at 4.4 eV.", "Light of 589 nm lies above the direct gap, so the index there is the real part of a complex one, which we haven't tested and which can change fast with the wavelength. The mean index doesn't rise from 656 nm to 486, where it is 3.71 and 3.58, so it has no Abbe number.", "Sunlight (AM1.5G) offers 35.2 mA/cm² above the band gap of 1.33 eV, of which a film 500 nm thick on a mirror, with no reflection at its front, absorbs 27.2 by direct transitions. With only the radiative loss of a perfect absorber with that gap, a film's efficiency would be 25.8%.", "Spin–orbit coupling, which is left out, narrows the least direct gap by 0.06 eV, and may move the onsets by as much."]}, "run_times": {"this_property": ["HSE06 single point with band energies (32 atoms, 8 k-points, bands at 8 k-points): 61 s on 32 vCPUs (AMD EPYC).", "r²SCAN+rVV10 single point with independent-particle optics (32 atoms, 36 k-points, 18-point k-mesh for the optics, 402 bands, k·p interpolation between the k-points): 3.4 min on 16 vCPUs (Intel Xeon).", "r²SCAN+rVV10 single point with independent-particle optics (32 atoms, 36 k-points, 1 k-point for the optics, 50 empty bands): 35 s on 16 vCPUs (AMD EPYC).", "Together these used 97 vCPU-minutes."]}}